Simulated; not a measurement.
{"material": "amorphous Tb₀.₈La₀.₂O₁.₅ on GaN", "family": "amorphous insulators on GaN and silicon carbide", "design": {"channel": "GaN", "host": "Tb", "guest": "La", "share": 0.2, "nitrogen": 0}, "what": "one cell of amorphous Tb₀.₈La₀.₂O₁.₅", "formula": "La8Tb32O60", "method": "Quenched from the melt with the learned potential PET-MAD, which also gave the vibrations, and relaxed with its cell in r²SCAN (our DFT code). The gap with vibrations is from one snapshot, so its difference from the gap at rest is noisy. A gap is at Γ. It passes over one filled level for every 20 anions, and up to as many empty ones that are spread over fewer than ten atoms. The optical permittivity is from r²SCAN in VASP.", "check_against_measurements": {"summary": "Barriers for holes were compared with 18 photoemission values from three groups, mostly of simple oxides on GaN. A change of insulator within one group's values was 0.63 eV off, against 1.03 eV for predicting no change, but among the metal oxides alone it was hardly better than predicting no change. Barriers for electrons failed the same check (1.6 eV off, no better than no change), and oxynitrides, the interface's own dipole and the other properties are unchecked.", "properties": {"barrier for holes": {"bar": "missed, with an error in a change of 0.63 eV, where 0.5 was allowed and predicting no change gives 1.03", "least_change_taken_as_resolved": "0.65 eV"}}, "failed": {"barrier for electrons": "an error in a change of 1.63 eV, against a bar of 0.50 and 1.60 for predicting no change"}}, "known_limit": "Against 12 measured cases on GaN and SiC, ten of this method's conduction edges were within about 0.8 eV, as often high as low. MgO's was about 3 eV too low, and that of an oxide of Al and Ti 1.5 eV too high. So a change in the barrier for electrons between insulators was no better than predicting none. Where our DFT code holds a lanthanide's 4f shell in the core, it uses pslibrary's PAW files with an added f projector. That projector was set by agreement with VASP, so a repeat in VASP isn't wholly independent.", "caveats": ["The learned potential treated Tb as Y. DFT has Tb with its 4f shell in the core, so the edges leave out any 4f levels.", "By our own rule, a cell is partly crystallised if its cations' strongest Bragg peak is over half a perfect crystal's. Glassy ones have 0.15 to 0.4 of it, and some lie between.", "The hybrid's gaps of these glasses can miss those of real films by about 2 eV either way. Silica's is 9.9 eV against a measured 8.9 (Afanas'ev and Stesmans, 2000), and MgO's barriers on GaN are 2.3 eV for holes and 0.1 for electrons, against a measured 1.2 and 2.8 (Supardan and colleagues, 2019)."], "quench_ps": 13.8, "partly_crystallised": false, "density_g_cm3": 7.232, "optical_permittivity_zz": 3.769, "gap_ev": {"r2scan": 3.762, "hse06": 4.752, "dielectric_dependent_pbe0": 5.617, "dielectric_dependent_pbe0_with_vibrations": 5.471}, "cations": {"La": {"anions_around": 6.0, "median_bond_angstrom": 2.463}, "Tb": {"anions_around": 6.0, "median_bond_angstrom": 2.286}}, "largest_force_left_ev_angstrom": 0.061, "structure_from_learned_potential": {"lattice_angstrom": [[11.739, 0.0, 0.0], [0.0, 11.739, 0.0], [0.0, 0.0, 11.739]], "sites_fractional": [["La", 0.768, 0.4915, 0.3471], ["Tb", 0.218, 0.5837, 0.9635], ["La", 0.326, 0.0923, 0.109], ["Tb", 0.7474, 0.0092, 0.663], ["Tb", 0.6315, 0.7537, 0.9798], ["O", 0.4085, 0.9403, 0.7954], ["O", 0.6613, 0.1405, 0.5499], ["Tb", 0.0697, 0.8709, 0.109], ["O", 0.5129, 0.6748, 0.614], ["O", 0.4418, 0.3033, 0.48], ["O", 0.3147, 0.5117, 0.6367], ["O", 0.5868, 0.6006, 0.8871], ["O", 0.1876, 0.7661, 0.4863], ["Tb", 0.9791, 0.3917, 0.8977], ["O", 0.8817, 0.0804, 0.8028], ["O", 0.0147, 0.9302, 0.9358], ["O", 0.4198, 0.1142, 0.3145], ["O", 0.8125, 0.7812, 0.0399], ["Tb", 0.4359, 0.5852, 0.7666], ["O", 0.5531, 0.429, 0.6792], ["Tb", 0.8337, 0.942, 0.9394], ["O", 0.7853, 0.5892, 0.6612], ["La", 0.8031, 0.1704, 0.1657], ["O", 0.7565, 0.6769, 0.4094], ["Tb", 0.059, 0.3567, 0.424], ["O", 0.0702, 0.7747, 0.7044], ["Tb", 0.6992, 0.483, 0.7868], ["Tb", 0.0515, 0.1163, 0.9682], ["O", 0.7205, 0.3545, 0.1975], ["O", 0.3742, 0.2617, 0.7635], ["O", 0.6124, 0.9081, 0.5747], ["O", 0.4311, 0.1433, 0.9508], ["O", 0.8533, 0.3528, 0.7533], ["Tb", 0.16, 0.8536, 0.8429], ["O", 0.1953, 0.9611, 0.2062], ["Tb", 0.5525, 0.0116, 0.9019], ["Tb", 0.6878, 0.4771, 0.067], ["Tb", 0.1872, 0.3666, 0.1627], ["O", 0.0682, 0.4609, 0.2752], ["O", 0.9057, 0.2471, 0.9957], ["Tb", 0.0812, 0.1068, 0.275], ["O", 0.3595, 0.2852, 0.1263], ["O", 0.0016, 0.7395, 0.2193], ["O", 0.2188, 0.0201, 0.9477], ["O", 0.399, 0.084, 0.5964], ["Tb", 0.2301, 0.3715, 0.7294], ["Tb", 0.9435, 0.6237, 0.0593], ["Tb", 0.4482, 0.3335, 0.9603], ["O", 0.8366, 0.5179, 0.9415], ["O", 0.1395, 0.189, 0.1114], ["Tb", 0.5711, 0.0323, 0.4168], ["O", 0.5126, 0.4444, 0.1096], ["O", 0.1447, 0.2711, 0.583], ["Tb", 0.5214, 0.2346, 0.6464], ["O", 0.8433, 0.8572, 0.5992], ["O", 0.9533, 0.0215, 0.1422], ["O", 0.1876, 0.2574, 0.3297], ["O", 0.0812, 0.4968, 0.76], ["O", 0.6574, 0.9174, 0.2926], ["Tb", 0.0238, 0.1591, 0.6868], ["Tb", 0.8074, 0.207, 0.4589], ["Tb", 0.705, 0.7354, 0.5751], ["O", 0.6864, 0.8822, 0.8419], ["O", 0.8756, 0.3792, 0.4912], ["O", 0.2722, 0.5388, 0.1344], ["O", 0.07, 0.535, 0.5113], ["La", 0.0295, 0.8989, 0.5657], ["Tb", 0.2653, 0.8839, 0.3626], ["Tb", 0.4344, 0.575, 0.2203], ["Tb", 0.3053, 0.0914, 0.7916], ["O", 0.5695, 0.4837, 0.3551], ["O", 0.1063, 0.7291, 0.9895], ["O", 0.2838, 0.697, 0.8014], ["O", 0.6286, 0.1295, 0.7724], ["O", 0.9053, 0.0895, 0.5614], ["O", 0.075, 0.4801, 0.026], ["O", 0.1079, 0.2479, 0.8357], ["O", 0.5881, 0.6919, 0.1606], ["O", 0.9381, 0.2141, 0.3247], ["Tb", 0.1741, 0.6385, 0.6355], ["La", 0.7943, 0.782, 0.2515], ["La", 0.4309, 0.8674, 0.6163], ["Tb", 0.298, 0.1724, 0.4623], ["O", 0.1614, 0.0279, 0.4328], ["O", 0.64, 0.3527, 0.9235], ["O", 0.7189, 0.0792, 0.0013], ["O", 0.3313, 0.5288, 0.3721], ["O", 0.1381, 0.014, 0.7107], ["O", 0.8098, 0.5824, 0.1813], ["Tb", 0.4551, 0.4914, 0.5071], ["La", 0.1632, 0.6209, 0.3225], ["O", 0.5172, 0.8924, 0.0433], ["La", 0.5187, 0.2984, 0.274], ["Tb", 0.5019, 0.8439, 0.22], ["Tb", 0.7609, 0.2149, 0.8715], ["Tb", 0.932, 0.4893, 0.6339], ["O", 0.3346, 0.4617, 0.88], ["O", 0.6752, 0.1691, 0.3236], ["O", 0.3395, 0.7484, 0.246], ["O", 0.4377, 0.8951, 0.4102]]}, "structure_after_r2scan": {"lattice_angstrom": [[11.537, 0.016, -0.015], [0.016, 12.011, -0.092], [-0.015, -0.092, 11.86]], "sites_fractional": [["La", 0.7749, 0.4888, 0.3441], ["Tb", 0.2246, 0.5846, 0.9714], ["La", 0.3271, 0.098, 0.1055], ["Tb", 0.7478, 0.0092, 0.6597], ["Tb", 0.6343, 0.7523, 0.9803], ["O", 0.3934, 0.9353, 0.7909], ["O", 0.6596, 0.1361, 0.5479], ["Tb", 0.065, 0.8713, 0.1093], ["O", 0.5137, 0.6767, 0.6164], ["O", 0.4424, 0.3034, 0.4816], ["O", 0.314, 0.5135, 0.6378], ["O", 0.5888, 0.5987, 0.8907], ["O", 0.1833, 0.7647, 0.4875], ["Tb", 0.9803, 0.3905, 0.8995], ["O", 0.8832, 0.0807, 0.8052], ["O", 0.02, 0.9282, 0.9345], ["O", 0.4209, 0.1181, 0.3142], ["O", 0.8174, 0.7832, 0.0417], ["Tb", 0.4375, 0.5855, 0.7677], ["O", 0.554, 0.4287, 0.6789], ["Tb", 0.8343, 0.9428, 0.9407], ["O", 0.7876, 0.5882, 0.6655], ["La", 0.8036, 0.1728, 0.1618], ["O", 0.7594, 0.6707, 0.4122], ["Tb", 0.0598, 0.3559, 0.4234], ["O", 0.0867, 0.7866, 0.7089], ["Tb", 0.7008, 0.4817, 0.7896], ["Tb", 0.0514, 0.115, 0.9621], ["O", 0.7216, 0.3534, 0.1971], ["O", 0.3773, 0.2646, 0.7676], ["O", 0.6126, 0.9052, 0.5714], ["O", 0.435, 0.1443, 0.9496], ["O", 0.8541, 0.3473, 0.7532], ["Tb", 0.1791, 0.8552, 0.8507], ["O", 0.199, 0.9613, 0.2005], ["Tb", 0.5469, 0.0049, 0.8975], ["Tb", 0.6891, 0.473, 0.0661], ["Tb", 0.1854, 0.3677, 0.1627], ["O", 0.0623, 0.4595, 0.2772], ["O", 0.9029, 0.2503, 0.9951], ["Tb", 0.0832, 0.1087, 0.27], ["O", 0.3619, 0.2867, 0.1268], ["O", 0.0017, 0.742, 0.222], ["O", 0.2228, 0.0282, 0.9449], ["O", 0.3971, 0.0894, 0.5998], ["Tb", 0.2315, 0.3744, 0.7292], ["Tb", 0.9451, 0.6264, 0.058], ["Tb", 0.447, 0.3327, 0.9583], ["O", 0.8381, 0.5188, 0.9405], ["O", 0.1393, 0.1912, 0.1082], ["Tb", 0.5692, 0.0317, 0.4129], ["O", 0.5109, 0.4486, 0.1091], ["O", 0.1449, 0.2739, 0.5817], ["Tb", 0.5222, 0.234, 0.6467], ["O", 0.8472, 0.8565, 0.6029], ["O", 0.9526, 0.0274, 0.1345], ["O", 0.1891, 0.258, 0.3266], ["O", 0.079, 0.4971, 0.7591], ["O", 0.6529, 0.9133, 0.2916], ["Tb", 0.0187, 0.1679, 0.6859], ["Tb", 0.8061, 0.2045, 0.4569], ["Tb", 0.7101, 0.7325, 0.5781], ["O", 0.6855, 0.8767, 0.8448], ["O", 0.8726, 0.3743, 0.4902], ["O", 0.2724, 0.5375, 0.1422], ["O", 0.0677, 0.5333, 0.5127], ["La", 0.0347, 0.9051, 0.5733], ["Tb", 0.2549, 0.8798, 0.3599], ["Tb", 0.4383, 0.5756, 0.2276], ["Tb", 0.3031, 0.0966, 0.7848], ["O", 0.5722, 0.4802, 0.3558], ["O", 0.113, 0.7317, 0.9928], ["O", 0.2873, 0.6922, 0.8093], ["O", 0.6249, 0.1221, 0.7699], ["O", 0.9026, 0.0876, 0.5609], ["O", 0.0775, 0.4832, 0.0261], ["O", 0.1097, 0.2513, 0.835], ["O", 0.5878, 0.6994, 0.1635], ["O", 0.9378, 0.2134, 0.3224], ["Tb", 0.1701, 0.6385, 0.6395], ["La", 0.7872, 0.774, 0.2538], ["La", 0.4304, 0.8634, 0.6111], ["Tb", 0.2979, 0.1702, 0.4611], ["O", 0.1587, 0.0294, 0.4283], ["O", 0.6394, 0.3525, 0.9216], ["O", 0.7151, 0.0792, 0.9991], ["O", 0.3306, 0.5285, 0.3759], ["O", 0.1341, 0.0276, 0.7093], ["O", 0.8094, 0.5811, 0.179], ["Tb", 0.4574, 0.4877, 0.5098], ["La", 0.1596, 0.618, 0.3274], ["O", 0.5118, 0.8883, 0.0382], ["La", 0.5187, 0.2985, 0.2739], ["Tb", 0.4929, 0.8465, 0.2147], ["Tb", 0.7569, 0.2111, 0.8714], ["Tb", 0.9308, 0.4819, 0.6342], ["O", 0.3343, 0.4619, 0.8788], ["O", 0.6747, 0.1667, 0.3203], ["O", 0.3363, 0.7435, 0.2496], ["O", 0.4283, 0.9009, 0.4097]]}, "run_times": ["r²SCAN and HSE06 on the channel's crystal in our DFT code (4 atoms): 11 s on 16 vCPUs (Intel Xeon).", "melt, quench and vibrations of the glass with PET-MAD, 6 runs (100 atoms): 1,936 to 3,171 s each on 4 vCPUs (AMD EPYC).", "r²SCAN relaxation of the glass in our DFT code, 6 runs (100 atoms): 165 to 871 s each on 16 vCPUs (AMD EPYC, Intel Xeon).", "levels of the glass in our DFT code, once with HSE06 and twice with dielectric-dependent PBE0, 6 runs (100 atoms): 283 to 722 s each on 16 vCPUs (AMD EPYC, Intel Xeon).", "melt and quench of the insulator on the channel with PET-MAD, 10 runs (277 atoms): 1,294 to 1,531 s each on 16 vCPUs (AMD EPYC).", "r²SCAN relaxation of the stack in our DFT code, 10 runs (367 atoms): 445 to 1,188 s each on 16 vCPUs (AMD EPYC, Intel Xeon)."]}